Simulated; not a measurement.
{"formula": "AgBiS2", "space_group": "R-3m", "property": "self-trapping of a carrier as a small polaron", "of": {"carrier": "electron"}, "method": {"name": "r²SCAN supercell at one k-point, searched from several distortions in PBEsol, with the carrier's self-interaction avoided by taking its energy from an orbital of the distorted, neutral cell and its forces from a run with a twentieth of it", "program": "VASP 6.6.1, with our DFT code for the permittivities", "known_error": "In 34 cases in oxides and halides, of which only three were free holes, it agreed with measurement on whether a carrier traps itself."}, "notes": ["A starting distortion around a single atom was calculated for Bi and Ag, and for no other element.", "The values leave out spin–orbit coupling.", "The remaining notes are on the crystal's structure and ground state.", "A measured crystal that otherwise matches it is reported with a distortion to a lower symmetry, which the calculated one lacks.", "A real form can lie above another if it is made at high pressure or temperature. DFT can also misrank two forms, as r²SCAN puts rutile above anatase, and hcp Co above bcc.", "r²SCAN puts Cu's and Ag's filled d levels too high, so such a compound's gap is typically 0.6 to 1.1 eV too narrow, and can close.", "With spin–orbit coupling a gap in r²SCAN is usually too narrow, so it needn't be nearer the real one than the gap without."], "values": {"trapping_energy_eV": 0.0}, "structure": {"cell": {"a": 4.027, "c": 19.014}, "sites": [["Ag", "3a", 0, 0, 0], ["Bi", "3b", 0, 0, 0.5], ["S", "6c", 0, 0, 0.2524]], "relaxed_in": "r²SCAN", "starting_structure": "a measured one from the Crystallography Open Database"}, "ground_state": {"method": "r²SCAN", "program": "our DFT code", "energy_above_hull_meV_per_atom": 10, "magnetic_order": "none"}, "notes_on_the_results": {"notes": ["The supercell has 48 atoms, and its images lie 10.5 Å apart. In that cell, at one mean-value k-point, away from Γ, VASP relaxed three starting distortions with PBEsol, in which none bound the electron, and then the likeliest of them with r²SCAN. In r²SCAN, at that k-point, the undistorted cell's lowest empty orbital is 63% on Bi, 29% on S and 8% on Ag, counting only what lies within spheres about the atoms, which would miss much of it if it is s-like.", "No self-trapped electron was found. From the likeliest starting structure it spread too far to count as localised in both functionals, even when the forces that it exerts on the atoms were artificially increased. So the trapping energy is given as 0. A large polaron, wider than the cell, isn't ruled out.", "The remaining notes are on the crystal's structure and ground state.", "The crystal's relaxation began in space group P-3m1 with 12 atoms in the primitive cell, and ended within 0.03 Å of the higher symmetry of space group R-3m.", "The crystal lies 10 meV per atom above another structure of this formula, one from our own calculations in space group P3_121."]}, "run_times": {"this_property": ["Our DFT code, r²SCAN single point (4 atoms, 108 k-points): 5 s on 4 vCPUs (AMD EPYC).", "Our DFT code, r²SCAN DFPT Γ-point phonons, permittivity and Born charges with their ground state (4 atoms, 196 k-points, 784-point k-mesh for the density and further k-points of its own for the field's response): 71 s on 4 vCPUs (AMD EPYC).", "Our DFT code, r²SCAN DFPT Γ-point phonons with their ground state (4 atoms, 864 k-points): 16 s on 16 vCPUs (AMD EPYC)."]}}